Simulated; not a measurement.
{"formula": "ZrIn2", "space_group": "Cmmm", "property": "relaxed structure and formation energy", "method": {"name": "r²SCAN", "program": "dft", "known_error": "On alloys and other crystals with few anions or none in our tests, it missed measured formation enthalpies by 0.05 eV per atom and volumes by 1.5% on average. Its competing phases and elements may have used any of our builds. Put on one zero, their energies agreed within 0.13 meV per atom in nine of ten, but about one magnetic run in fifty ended in another state."}, "notes": ["A learned potential took the relaxation's first steps, and DFT finished it. No distortion of lower symmetry was looked for, except any that an order of spins or orbitals brings, so the crystal may be unstable against one.", "The hull is built from a list of measured and predicted phases of these elements, in the same method. Most of those were relaxed by a learned potential and then loosely by DFT, which in a few left the potential's cell as it was.", "In our tests the cohesive energies of 22 transition metals missed by 0.4 eV per atom on average, and a compound carries its elements' errors in proportion.", "The states at the Fermi level are averaged over about 0.1 eV.", "A label such as In1 counts that element's sites, in the structure's order.", "The formation energy is relative to ω-Zr (lower in r²SCAN than its usual form) and tetragonal In."], "structure": {"cell": {"a": 4.337, "b": 13.712, "c": 4.475}, "sites": [["Zr", "4i", 0, 0.3456, 0], ["In", "2a", 0, 0, 0], ["In", "2c", 0.5, 0, 0.5], ["In", "4j", 0, 0.1762, 0.5]], "relaxed_in": "r²SCAN", "before_relaxation": {"source": "a calculated one from the Alexandria database", "space_group": "Cmmm", "cell": {"a": 4.358, "b": 13.803, "c": 4.495}, "sites": [["Zr", "4i", 0, 0.3455, 0], ["In", "2a", 0, 0, 0], ["In", "2c", 0.5, 0, 0.5], ["In", "4j", 0, 0.176, 0.5]]}}, "values": {"formation_energy_eV_per_atom": -0.4, "energy_above_hull_meV_per_atom": 0, "cohesive_energy_eV_per_atom": 3.9, "band_gap_eV": 0.0, "states_at_fermi_level_per_eV_per_atom": 0.35, "unenhanced_sommerfeld_coefficient_mJ_per_K2_per_mol_of_atoms": 0.84, "density_g_per_cm3": 8.01, "volume_Å3_per_atom": 22.18, "magnetic_order": "none", "dimensions_of_bonding": 3, "is_polar": false, "nearest_neighbours_Å": {"In–In": 2.97, "Zr–In": 3.03}, "neighbours": {"Zr": "10 In at 3.03 to 3.23 Å and 2 Zr at 3.40 Å [cuboctahedron]", "In1": "4 Zr at 3.03 Å and 8 In (4 at 3.12 and 4 at 3.29 Å) [cuboctahedron]", "In2": "4 Zr at 3.08 Å and 8 In (4 at 3.12 and 4 at 3.25 Å) [cuboctahedron]", "In3": "6 In (2 at 2.97, 2 at 3.25 and 2 at 3.29 Å) and 6 Zr (4 at 3.13 and 2 at 3.23 Å) [cuboctahedron]"}, "lowest_mixture_of_other_formulas": [{"formula": "Zr2In5", "space_group": "P4/mbm", "share_of_atoms": 0.583, "formation_energy_eV_per_atom": -0.363, "structure_is_by_analogy": true}, {"formula": "Zr2In3", "space_group": "P4/m", "share_of_atoms": 0.417, "formation_energy_eV_per_atom": -0.42, "structure_is_from": "Alexandria"}], "energy_above_that_mixture_meV_per_atom": -13}, "measured": ["Measured on ZrIn2 (I41/amd): formation enthalpy -114.6 kJ/mol (298 K, drop solution calorimetry in liquid aluminium).", "Measured on ZrIn2 (I41/amd): formation enthalpy -114.6 kJ/mol, or -0.3959 eV/atom (298 K, drop solution calorimetry in liquid aluminium)."], "notes_on_the_results": {"notes": ["Another structure of this formula, one from the Materials Project in space group I4_1/amd, is level with the crystal, and has nearly the same volume.", "The relaxed crystal is itself among the listed phases, one built by analogy with a form of ZrGa₂.", "No lower state came from starting with parallel spins."]}, "run_times": {"relaxation_and_ground_state": ["The learned potential PET-MAD, first guess at the structure, which DFT may not use (6 atoms): 11 s on 4 vCPUs (AMD EPYC).", "r²SCAN single point, 5 runs (6 atoms): from 8 s (240 k-points, light settings) to 16 s (672 k-points) on 4 vCPUs (AMD EPYC), summing to 58 s.", "r²SCAN relaxation (6 atoms, 270 k-points, 5 steps): 18 s on 4 vCPUs (AMD EPYC).", "r²SCAN relaxation (6 atoms, 672 k-points, 4 steps): 9 s on 16 vCPUs (AMD EPYC).", "r²SCAN single point with band energies (6 atoms, 324 k-points, bands at 286 k-points): 8 s on 16 vCPUs (AMD EPYC).", "Together these used 10 vCPU-minutes."]}}